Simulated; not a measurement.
{"formula": "Cu7Ag", "space_group": "Cmmm", "property": "Bader charges", "method": {"name": "r²SCAN, with Bader's analysis of the density", "program": "our DFT code", "known_error": "In our tests on over 100 crystals, our DFT code's and VASP's mean charges of an element differed by 0.01 e in the median, and by about 0.3 e at most, in perchlorates, where our DFT code's match a calculation with all the electrons."}, "notes": ["A Bader charge is not an oxidation state: in a salt it's usually smaller, and in an alloy it also counts how the atoms share the space.", "Our own script averages the atoms' charges, and gives any maximum of the density on a bond between two like atoms of a non-metal or metalloid to those atoms.", "Electrons between the atoms, as in an electride, count as an atom's unless the density has a maximum there."], "structure": {"cell": {"a": 5.189, "b": 10.359, "c": 3.631}, "sites": [["Cu", "2a", 0, 0, 0], ["Cu", "4i", 0, 0.2456, 0], ["Cu", "8q", 0.2419, 0.1298, 0.5], ["Ag", "2b", 0.5, 0, 0]], "relaxed_in": "r²SCAN", "starting_structure": "a calculated one from the Open Quantum Materials Database"}, "values": {"mean_charges_e": {"Cu": 0.03, "Ag": -0.18}, "mean_basin_volumes_Å3": {"Cu": 11.7, "Ag": 15.4}}, "ground_state": {"method": "r²SCAN", "program": "our DFT code", "energy_above_hull_meV_per_atom": 57, "magnetic_order": "none"}, "notes_on_the_results": {"notes": ["The remaining notes are on the crystal's structure and ground state.", "Another structure of this formula, one from OQMD in space group Pmmm, lies 6 meV per atom below the crystal."]}, "run_times": {"this_property": ["Our DFT code, r²SCAN single point with Bader charges (8 atoms, 896 k-points): 36 s on 4 vCPUs (Intel Xeon)."]}}